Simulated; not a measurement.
{"formula": "MgS", "space_group": "Fm-3m", "property": "the optical frequencies, with the atoms that move in each", "method": {"name": "lattice dynamics at Γ, starting from the crystal as relaxed in LDA", "program": "our DFT code", "run_in": "LDA", "as_run": ["Our DFT code calculated the vibrations at Γ by perturbation theory in LDA, for the relaxed crystal."], "in_general": "The harmonic frequencies at the zone centre of the primitive cell are calculated in the ground state's own method and magnetic order, for a metal or an insulator. They leave out the longitudinal shift, anharmonicity and the rest of the zone, so they can't show that a crystal is stable. Against 15 or more crystals' measurements, r²SCAN's and HSE06's highest frequency was typically 2 or 3% off, more if soft. Our DFT code gives the force constants, or VASP the forces on displaced atoms, from which our own scripts take them. The scripts impose the crystal's symmetry and the acoustic sum rule, and find the modes."}, "notes": ["Our DFT code calculated the vibrations at Γ by perturbation theory in LDA, for the relaxed crystal."], "structure": {"cell": {"a": 5.129}, "sites": [["Mg", "4a", 0, 0, 0], ["S", "4b", 0.5, 0.5, 0.5]], "relaxed_in": "LDA", "starting_structure": "a measured one from the Crystallography Open Database"}, "values": {"lowest_optical_vibration_at_Γ_in_cm⁻¹": 252, "highest_vibration_at_Γ_without_the_longitudinal_shift_in_cm⁻¹": 252}, "notes_on_the_results": {"notes": ["Optical vibrations at Γ in cm⁻¹: 252 (×3). Its kinetic energy is 57% Mg and 43% S. In a polar crystal these are the transverse frequencies.", "Each element's frequency in cm⁻¹, if one of its atoms moved in every primitive cell, all in step, with the other atoms held, as a root mean square over sites and directions: Mg 190 and S 165. That leaves out the forces between an atom and its own copies, the nearest 3.6 Å away, so an atom that moved alone could be far faster. The root mean square of all the frequencies at Γ, with the three acoustic ones as zero, is 178 cm⁻¹."]}, "run_times": {"this_calculation": ["Our DFT code, LDA DFPT Γ-point phonons with their ground state (2 atoms, 7×7×7 k-mesh): 1 s on 4 vCPUs (AMD EPYC)."]}}